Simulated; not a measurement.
{"formula": "Ga5Ge", "space_group": "Cmmm", "property": "plasma frequency and Fermi velocity", "method": {"name": "r²SCAN", "program": "The DFT code and BoltzTraP2 26.3.1", "known_error": "In our tests on 28 metals, its plasma frequencies missed the measured ones by 13% in the median and were mostly too high, most of all in the magnets Fe and FeSn, at 1.7 and 2.6 times the measured."}, "notes": ["BoltzTraP2 interpolated the bands from 15736 irreducible k-points. The sums over the Fermi surface are at 300 K, without spin–orbit coupling. The plasma frequency is Drude's, unscreened. All electrons are taken to have one mean free path λ, which isn't calculated. Correlations that make electrons heavier are left out."], "structure": {"cell": {"a": 4.646, "b": 11.866, "c": 3.939}, "sites": [["Ga", "2a", 0, 0, 0], ["Ga", "4i", 0, 0.3323, 0], ["Ga", "4j", 0, 0.1658, 0.5], ["Ge", "2c", 0.5, 0, 0.5]], "relaxed_in": "r²SCAN", "starting_structure": "a calculated one from the Alexandria database"}, "values": {"plasma_frequency_eV": 10.64, "rms_fermi_velocity_1e5_m_per_s": 14.9, "resistivity_times_mean_free_path_1e-16_ohm_m2": 6.8, "lowest_plasma_frequency_eV": 10.48, "highest_plasma_frequency_eV": 10.74, "resistivity_times_mean_free_path_along_best_axis_1e-16_ohm_m2": 6.67, "resistivity_times_mean_free_path_along_worst_axis_1e-16_ohm_m2": 7.0}, "ground_state": {"method": "r²SCAN", "program": "dft", "energy_above_hull_meV_per_atom": 202, "magnetic_order": "none"}, "notes_on_the_results": {"notes": ["The plasma frequency is 10.74 eV along c, 10.70 along a and 10.48 along b, with a root mean square of 10.64. On their own k-mesh, these sums have 0.35 states per eV and atom at the Fermi level.", "The resistivity times λ is 6.67 × 10⁻¹⁶ Ω m² along a, 6.73 along c and 7.00 along b, with a harmonic mean of 6.80."]}, "run_times": {"this_property": ["r²SCAN single point with band energies (6 atoms, 400 k-points, bands at 115 k-points): 14 s on 4 vCPUs (AMD EPYC).", "r²SCAN single point with band energies, 17 runs (6 atoms, 400 k-points): from 8 s (bands at 320 k-points) to 32 s (bands at 2,622 k-points) on 16 vCPUs (AMD EPYC), summing to 5.0 min.", "BoltzTraP2, band interpolation and Boltzmann transport, 4 runs (6 atoms): from 13 s (7 bands, 115 irreducible k-points) to 35 s (8 bands, 2,106 irreducible k-points) on 4 vCPUs, summing to 74 s.", "BoltzTraP2, band interpolation and Boltzmann transport, 2 runs (6 atoms, 8 bands): 3.2 min (5,778 irreducible k-points) and 20 min (15,736 irreducible k-points) on 32 vCPUs (AMD EPYC).", "Together these used 14 vCPU-hours."]}}